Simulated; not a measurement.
{"formula": "CaC2", "space_group": "C2/m", "property": "refractive index and optical absorption", "method": {"name": "r²SCAN by independent particles, moved to HSE06's gap, without excitons, local fields, phonons or spin–orbit coupling", "program": "dft", "known_error": "In our tests on 54 crystals with direct gaps over 1.2 eV, it missed the refractive index measured below the gap by 3% on average, while Abbe numbers were about a quarter too high, and absorption near the edge was often only half the measured."}, "notes": ["Local fields, which are strong in a molecule or a molecular ion, would lower the index most along its bonds, and can halve the birefringence.", "The onsets share the error of HSE06's gap. In our tests on 150 semiconductors to which it gave 1 to 4 eV, HSE06 missed the measured gap by 0.3 eV on average, and was up to about 1 eV too narrow in ionic ones.", "Coordinates of k are in the reciprocal axes of the conventional cell.", "The remaining notes are on the crystal's structure and ground state.", "The gap in r²SCAN is typically 20 to 30% too narrow, by our tests."], "structure": {"cell": {"a": 5.489, "b": 5.461, "c": 4.063, "beta": 128.28}, "sites": [["Ca", "2a", 0, 0, 0], ["C", "4i", 0.3946, 0, 0.8058]], "relaxed_in": "r²SCAN", "starting_structure": "a calculated one from the Materials Project"}, "values": {"refractive_index_at_long_wavelengths": 1.93, "electronic_permittivity": 3.74, "refractive_index_at_589_nm": 1.99, "refractive_index_at_589_nm_by_polarisation": {"at 28° from a": 1.86, "at 28° from b": 1.86, "nearly perpendicular to the ab plane": 2.22}, "birefringence_at_long_wavelengths": 0.312, "birefringence_at_589_nm": 0.357, "abbe_number": 23, "onset_of_direct_absorption_at_1_per_μm_eV": 3.92, "onset_above_band_gap_eV": 1.24, "onset_of_direct_absorption_at_10_per_μm_eV": 4.38, "direct_absorption_at_589_nm_per_μm": 0, "efficiency_of_an_ideal_solar_cell_0.5_μm_thick_by_direct_absorption_percent": 0.1}, "measured": ["Measured on CaC2 (tetragonal, I4/mmm): refractive index 1.75 (at 589 nm, single value).", "Measured on CaC2 (phase not stated): refractive index 1.75 (at 589 nm, tetragonal form).", "Measured on CaC2 (orthorhombic): size of the birefringence 0.05.", "Measured on CaC2 (I4/mmm): size of the birefringence 0.05 (at 589 nm)."], "ground_state": {"method": "r²SCAN", "program": "dft", "energy_above_hull_meV_per_atom": 94, "magnetic_order": "none"}, "notes_on_the_results": {"notes": ["Every transition is moved up by 1.04 eV, which makes the least direct gap 3.83 eV, as in HSE06. The band gap in HSE06 is 2.68 eV, and without phonons nothing is absorbed between the two.", "The transition across r²SCAN's least direct gap, at the zone-boundary point k = (1, 0, −0.5), is forbidden or nearly so: its Kane energy 2|p|²/m is under 0.01 eV. The first transition at that point whose mean Kane energy is 1 eV or more lies 0.40 eV higher.", "Some polarisation reaches 1 per μm at 3.89 eV, and at 4.01 eV all of them do, a spread of 0.13 eV. The first polarisation lies at 48° from c and the last at 14° from a, 86° apart.", "Up to 11 eV, the mean ε₂, smoothed by 0.1 eV, has peaks of 3.9 at 6.7 eV and 4.9 at 9.7 eV.", "Sunlight (AM1.5G) offers 4.2 mA/cm² above the band gap of 2.68 eV, of which a film 500 nm thick on a mirror, with no reflection at its front, absorbs 0.0 by direct transitions. With only the radiative loss of a perfect absorber with that gap, a film's efficiency would be 0.1%. With so indirect a gap a real film also absorbs with a phonon's help, as silicon does, and could be far more efficient.", "The remaining notes are on the crystal's structure and ground state.", "The crystal's relaxation began in space group P-1 with 6 atoms in the primitive cell, and ended within 0.03 Å of the higher symmetry of space group C2/m."]}, "run_times": {"this_property": ["HSE06 single point with band energies (3 atoms, 6×6×6 k-mesh, bands at 2 k-points): 7 s on 16 vCPUs (AMD EPYC).", "r²SCAN single point with independent-particle optics (3 atoms, 7×7×7 k-mesh, 25 bands, k·p interpolation between the k-points): 16 s on 4 vCPUs (AMD EPYC).", "r²SCAN single point with independent-particle optics (3 atoms, 7×7×7 k-mesh, 1 k-point for the optics, 11 empty bands): 5 s on 4 vCPUs (AMD EPYC).", "Together these used 3.3 vCPU-minutes."]}}